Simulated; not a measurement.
{"formula": "BaSrPd2As4", "space_group": "Amm2", "property": "electric field gradients and quadrupole couplings", "method": {"name": "r²SCAN", "program": "dft", "known_error": "In our tests on 74 crystals, 83 quadrupole couplings of various elements lay typically 10% from the measured ones, and within 25% four times in five, though small ones can be far off."}, "notes": ["The gradients are for atoms at rest. Vzz is the tensor's principal value of largest size. A coupling is the size of eQVzz/h, for the isotope's tabulated quadrupole moment Q (Stone, IAEA, INDC(NDS)-0833, 2021). A site's number counts its element's sites in the structure's order."], "caution": "Some of these results are doubtful; see the notes after them.", "structure": {"cell": {"a": 4.622, "b": 4.623, "c": 17.142}, "sites": [["Ba", "2a", 0, 0, 0], ["Sr", "2b", 0.5, 0, 0.2124], ["Pd", "2a", 0, 0, 0.7896], ["Pd", "2b", 0.5, 0, 0.4186], ["As", "2a", 0, 0, 0.3548], ["As", "2a", 0, 0, 0.6436], ["As", "2b", 0.5, 0, 0.5705], ["As", "2b", 0.5, 0, 0.8517]], "relaxed_in": "r²SCAN", "starting_structure": "a calculated one from the Open Quantum Materials Database"}, "values": {"sites": {"Ba": {"Vzz_1e21_V_per_m2": -1.33, "asymmetry": 0.52, "isotope": "137Ba", "quadrupole_coupling_size_MHz": 7.6, "highest_NQR_line_MHz": 3.96}, "Sr": {"Vzz_1e21_V_per_m2": 0.91, "asymmetry": 0.68, "isotope": "87Sr", "quadrupole_coupling_size_MHz": 6.69, "highest_NQR_line_MHz": 1.07}, "Pd1": {"Vzz_1e21_V_per_m2": null}, "Pd2": {"Vzz_1e21_V_per_m2": null}, "As1": {"Vzz_1e21_V_per_m2": -13.8, "asymmetry": 0.14, "Vzz_axis": "along c", "isotope": "75As", "quadrupole_coupling_size_MHz": 104, "highest_NQR_line_MHz": 52.2}, "As2": {"Vzz_1e21_V_per_m2": 23.8, "asymmetry": 0.63, "Vzz_axis": "along a", "isotope": "75As", "quadrupole_coupling_size_MHz": 179, "highest_NQR_line_MHz": 95.5}, "As3": {"Vzz_1e21_V_per_m2": 22.5, "asymmetry": 0.78, "Vzz_axis": "along a", "isotope": "75As", "quadrupole_coupling_size_MHz": 169, "highest_NQR_line_MHz": 92.6}, "As4": {"Vzz_1e21_V_per_m2": -13.5, "asymmetry": 0.25, "Vzz_axis": "along c", "isotope": "75As", "quadrupole_coupling_size_MHz": 101, "highest_NQR_line_MHz": 51.2}}}, "ground_state": {"method": "r²SCAN", "program": "dft", "energy_above_hull_meV_per_atom": 8, "magnetic_order": "none"}, "notes_on_the_results": {"notes": ["In 10²¹ V/m², Vzz comes out as −1.98 (asymmetry 0.57) at Pd1 and +1.32 (asymmetry 0.79) at Pd2. That isn't given as a value, since it's what is left of large parts that cancel, on which our codes have disagreed.", "By Löwdin's projections, As1's p orbital along the axis of Vzz holds 1.31 electrons, and the two across it 1.10 each on average; As2's p orbital along the axis of Vzz holds 0.93 electrons, and the two across it 1.30 each on average; As3's p orbital along the axis of Vzz holds 0.93 electrons, and the two across it 1.31 each on average. These counts move charge from anions to cations, so they compare only between sites with like neighbours, and to about 0.03 electron. In our tests such counts followed large changes of a gradient, but not always those of about 10%.", "At Ba and Sr, a coarser mesh of k-points may change the gradient by up to a quarter, or by 0.04 × 10²¹ V/m² where it is small."]}, "run_times": {"this_property": ["r²SCAN single point with electric field gradients, 2 runs (8 atoms): 20 s (1,080 k-points) and 40 s (2,160 k-points) on 16 vCPUs (AMD EPYC).", "r²SCAN single point (8 atoms, 512 k-points): 66 s on 4 vCPUs (AMD EPYC).", "Together these used 20 vCPU-minutes."]}}